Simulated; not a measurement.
{"fragment": "Ir(CH2CH)(C2H4)(acac)", "formula": "IrC9H14O2", "abbreviations": {"acac": "acetylacetonate, C5H7O2"}, "face": "Ir(100)", "about": "Part of a network of reactions for the thermal atomic layer deposition of Ir on itself. The slab was cut from the crystal at rev-vdW-DF2's lattice (a = 3.859 Å), and is 7.7 Å thick, with its lowest 60% of atoms held. In rev-vdW-DF2 its surface energy is 22% above that of the lowest face that was tried, (111). In rev-vdW-DF2's tests of this slab with Cl, CO and an adatom, a finer k-mesh than the energies' moved an energy of adsorption by up to 0.009 eV (0.5%), a wider cell (where the site was the same) by 0.02 eV (0.9%), and more held layers by 0.06 eV (3.3%), where the percentages are of those energies' mean size. This face is as it was cut. A real clean Ir(100) takes on a denser, nearly hexagonal top layer, which many adsorbates undo, and which wasn't calculated.", "method": "Plane-wave PAW DFT. rev-vdW-DF2 made the structures and vibrations, from starts that learned potentials proposed, and r²SCAN+rVV10, optB88-vdW and RPBE are single points on those structures. optB88-vdW is close kin to rev-vdW-DF2, so their agreement shows little, and RPBE has no dispersion, so it binds large fragments too weakly. A star marks what is adsorbed. Each fragment is alone in its cell on a clean face, where a film that grows is crowded and rough. Energies are electronic, with no zero-point energy unless they say so. The slab is Ir125, with its lowest 75 atoms held, in a cell of 1.86 nm² by 25 Å, with a dipole correction. Its k-mesh is 2×2 shifted for structures and 3×3 shifted for energies, which are extrapolated from a Gaussian smearing of 0.2 eV. Each energy had a search for lower electronic states. rev-vdW-DF2's also tested for a magnet, and the other methods have spin only where it found one. Free molecules and solids were relaxed in rev-vdW-DF2 too, in cells and meshes of their own, and each method has one cutoff for them and the slab. Atoms count as bonded within 1.22 times the sum of their covalent radii plus 0.1 Å, and hollows of different stacking aren't told apart. Wavenumbers are with the slab held still, so by the reduced mass the stretch of a bond to one of its atoms is too low, by up to about half where that atom is much the lighter.", "search": "The learned potential PET-MAD relaxed 112 starts, which were made by docking it at random sites. It then tried 96 changes to the lowest. Another learned potential relaxed 144 more starts. DFT relaxed 5 of the proposed structures. Its state came from none of those searches' starts, but from a second search or a saddle's descent.", "known_errors": ["Against 9 binding energies of H, O and small molecules on Ru, Rh and Ir, derived from measurements, the mean absolute error was 0.33 eV (29% of the mean size) in rev-vdW-DF2, 0.49 (43%) in r²SCAN+rVV10, 0.33 (29%) in optB88-vdW and 0.29 (25%) in RPBE. In rev-vdW-DF2, all of them were too strong. RPBE's error is mostly that of NH₃ and two alkanes, which it binds too weakly or not at all. In rev-vdW-DF2, 7 differences between them of over 0.2 eV (0.61 on average) were 25% off, and 100% had the right sign. So rev-vdW-DF2 missed our pass mark (0.2 eV and 25%, with differences under 50% off and 85% right in sign). Trends between faces are barely tested. No measured case had a halogen, a precursor or a large ligand, or was on Mo or a compound.", "In all 26 whole reactions that were checked against tabulated enthalpies (of metal halides, carbonyls and RuO₄), all four methods put the way from the gaseous precursor to the film too far uphill, by a mean 1.6 to 1.9 eV a molecule (47% to 57% of the mean size). Their spread doesn't show this error, and how it's shared among the steps is unknown.", "A random 75 early fragments were searched again, about three times as hard and from another seed. In rev-vdW-DF2 that found a state over 0.1 eV lower (3% of a mean formation energy) in 6 of them, by at most 0.8 eV. The larger ones among them had had about 50 to 65 starts on PET-MAD, where later ones have 112."], "first_starts_that_became_something_else_on_PET-MAD": {"Ir(CH2CH)(C2H4)* + acac*": 11, "Ir(C2H4)(CH2C)(acac)* + H*": 10, "Ir(CH2CH)2(acac)* + H*": 6, "Ir(C2H4)(CH2C)* + acac* + H*": 1, "others": 4}, "formation_energy_eV": {"reaction": "Ir(solid) + 9 CH4(g) + 2 H2O(g) → Ir(CH2CH)(C2H4)(acac)* + 13 H2(g)", "rev-vdW-DF2": 6.31, "r²SCAN+rVV10": 6.74, "optB88-vdW": 6.21, "RPBE": 10.31, "range": "4.10 eV, 55% of their mean size (0.53 eV without RPBE)", "signs": "agree"}, "in_rev-vdW-DF2": {"bonded": "Ir to 4 Ir; C to 1 Ir (×4); O to 1 Ir (×2); C to 2 Ir", "bonds_to_the_slab_Å": {"Ir1–Ir(s)": [2.6, 2.66, 2.77, 2.87], "C12–Ir(s)": [2.17], "O13–Ir(s)": [2.04], "C14–Ir(s)": [2.32, 2.49], "C16–Ir(s)": [2.17], "O21–Ir(s)": [2.0], "C22–Ir(s)": [2.06], "C24–Ir(s)": [2.22]}, "own_bonds_Å": {"Ir1–C2": 2.19, "Ir1–C5": 2.15, "C2–C5": 1.42, "C8–C12": 1.51, "Ir1–O13": 2.35, "C12–O13": 1.39, "C12–C14": 1.47, "C14–C16": 1.49, "C16–C17": 1.52, "C16–O21": 1.36, "Ir1–C22": 2.03, "C22–C24": 1.49}, "bader_charge_e": -0.64, "bader_charges_e": {"Ir1": 0.39, "C2": -0.1, "C5": -0.11, "C8": 0.03, "C12": 0.45, "O13": -0.95, "C14": -0.13, "C16": 0.52, "C17": 0.03, "O21": -0.95, "C22": -0.21, "C24": -0.12}, "work_function_eV": {"clean": 5.81, "with_it": 4.85}, "d_band_centre_of_the_bonded_atoms_when_clean_eV": -2.03, "largest_move_of_a_slab_atom_Å": 0.14, "wavenumbers_cm-1": "61 79 86 97 101 124 132 141 161 166 171 196 236 247 259 280 285 334 347 377 391 394 440 455 468 469 548 569 591 626 670 692 787 793 813 851 887 890 924 938 948 953 973 992 1002 1003 1035 1063 1132 1159 1179 1184 1197 1200 1333 1342 1343 1357 1407 1409 1412 1417 1417 1470 2904 2916 2931 2940 2967 2985 3009 3021 3024 3031 3032 3066 3095 3115", "poses_and_their_eV_above_it_on_the_structures_mesh": [["Ir to 4 Ir; C to 1 Ir (×4); O to 1 Ir (×2); C to 2 Ir", 0.0], ["Ir to 4 Ir; C to 1 Ir (×4); O to 1 Ir (×2); C to 2 Ir", 0.07], ["Ir to 4 Ir; C to 1 Ir (×4); O to 1 Ir", 0.17], ["Ir to 4 Ir; C to 1 Ir (×3); O to 1 Ir (×2); C to 2 Ir", 0.55]], "structure_Å": "Ir1 0.00 0.00 1.92; C2 0.88 -1.35 3.39; H3 1.97 -1.35 3.32; H4 0.41 -2.33 3.29; C5 0.20 -0.29 4.04; H6 0.75 0.52 4.52; H7 -0.80 -0.46 4.44; C8 -3.63 -0.50 3.05; H9 -3.24 0.49 2.76; H10 -4.73 -0.46 3.04; H11 -3.29 -0.73 4.07; C12 -3.12 -1.55 2.09; O13 -1.73 -1.58 2.03; C14 -3.82 -2.84 2.03; H15 -4.81 -2.82 2.48; C16 -3.20 -4.19 2.07; C17 -3.79 -5.17 3.06; H18 -4.89 -5.12 3.07; H19 -3.41 -4.93 4.07; H20 -3.48 -6.19 2.80; O21 -1.84 -4.29 1.99; C22 1.40 1.46 2.06; H23 2.33 1.15 2.57; C24 1.14 2.93 2.11; H25 0.11 3.20 2.35; H26 1.87 3.48 2.72; Ir(s) -1.26 -1.60 0.04; Ir(s) -1.33 1.16 0.00; Ir(s) 1.45 -1.62 0.05; Ir(s) 1.48 1.13 0.02; Ir(s) -4.02 -1.54 0.12; Ir(s) -4.03 -4.36 0.08; Ir(s) -1.28 -4.37 0.07; Ir(s) 1.42 3.81 0.09"}, "run_times": ["a search for a fragment's poses with the learned potential PET-MAD (151 atoms): 1,690 s on 16 vCPUs (AMD EPYC).", "relaxations with a learned potential, and not DFT (151 atoms): 17 s on one shared H100.", "rev-vdW-DF2 relaxation of a slab, 6 runs (125 to 151 atoms): 186 to 1,127 s each on 16 vCPUs (AMD EPYC, Intel Xeon).", "a run of the DFT code that needed more memory, 2 runs (125 to 151 atoms): 371 to 450 s each on 16 vCPUs (Intel Xeon).", "rev-vdW-DF2 single point on a slab, with a search for lower electronic states, 2 runs (125 to 151 atoms): 630 to 863 s each on 32 vCPUs (Intel Xeon).", "r²SCAN+rVV10 single point on a slab, with a search for lower electronic states, 2 runs (125 to 151 atoms): 405 to 1,034 s each on 16 vCPUs (AMD EPYC, Intel Xeon).", "optB88-vdW single point on a slab, with a search for lower electronic states, 2 runs (125 to 151 atoms): 155 to 200 s each on 16 vCPUs (AMD EPYC).", "RPBE single point on a slab, with a search for lower electronic states, 2 runs (125 to 151 atoms): 173 to 231 s each on 16 vCPUs (Intel Xeon).", "rev-vdW-DF2 single point on a slab, with a search for lower electronic states (125 atoms): 291 s on 16 vCPUs (Intel Xeon).", "rev-vdW-DF2 force constants of an adsorbate by finite differences in the DFT code, 5 runs (151 atoms): 1,252 to 3,338 s each on 16 vCPUs (AMD EPYC, Intel Xeon)."]}